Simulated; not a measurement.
{"formula": "VMo2B2", "space_group": "Cmmm", "property": "plasma frequency and Fermi velocity", "method": {"name": "r²SCAN", "program": "The DFT code and BoltzTraP2 26.3.1", "known_error": "In our tests on 28 metals, its plasma frequencies missed the measured ones by 13% in the median and were mostly too high, most of all in the magnets Fe and FeSn, at 1.7 and 2.6 times the measured."}, "notes": ["BoltzTraP2 interpolated the bands from 616 irreducible k-points. The sums over the Fermi surface are at 300 K, without spin–orbit coupling. The plasma frequency is Drude's, unscreened. All electrons are taken to have one mean free path λ, which isn't calculated. Correlations that make electrons heavier are left out."], "caution": "The crystal's structure or ground state is in some doubt; see the notes after the results.", "values": {"plasma_frequency_eV": 4.95, "rms_fermi_velocity_1e5_m_per_s": 4.97, "resistivity_times_mean_free_path_1e-16_ohm_m2": 10.6, "lowest_plasma_frequency_eV": 4.16, "highest_plasma_frequency_eV": 5.33, "resistivity_times_mean_free_path_along_best_axis_1e-16_ohm_m2": 9.16, "resistivity_times_mean_free_path_along_worst_axis_1e-16_ohm_m2": 14.3}, "structure": {"cell": {"a": 3.075, "b": 11.369, "c": 3.116}, "sites": [["V", "2a", 0, 0, 0], ["Mo", "4j", 0, 0.3616, 0.5], ["B", "4i", 0, 0.2056, 0]], "relaxed_in": "r²SCAN", "starting_structure": "a calculated one from the Alexandria database"}, "ground_state": {"method": "r²SCAN", "program": "dft", "energy_above_hull_meV_per_atom": 74, "magnetic_order": "none"}, "notes_on_the_results": {"notes": ["The plasma frequency is 5.33 eV along c, 5.28 along b and 4.16 along a, with a root mean square of 4.95. On their own k-mesh, these sums have 0.41 states per eV and atom at the Fermi level.", "The resistivity times λ is 9.16 × 10⁻¹⁶ Ω m² along b, 9.55 along c and 14.3 along a, with a harmonic mean of 10.6.", "The remaining notes are on the crystal's structure and ground state.", "The crystal lies 74 meV per atom above another structure of this formula, one built by analogy with a form of Mo₂CrB₂, in space group P4/mbm."]}, "run_times": {"this_property": ["r²SCAN single point with band energies, 3 runs (5 atoms, 800 k-points): from 12 s (bands at 240 k-points) to 18 s (bands at 616 k-points) on 4 vCPUs (Intel Xeon), summing to 44 s.", "BoltzTraP2, band interpolation and Boltzmann transport, 2 runs (5 atoms, 5 bands): 8 s (240 irreducible k-points) and 11 s (616 irreducible k-points) on 4 vCPUs (AMD EPYC).", "Together these used 4.2 vCPU-minutes."]}}